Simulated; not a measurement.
{"material": "amorphous Zn₀.₇Ti₀.₃O₁.₁₁N₀.₁₂ on monolayer MoTe₂", "family": "amorphous insulators on monolayer channels", "design": {"channel": "MoTe2", "host": "Zn", "guest": "Ti", "share": 0.3, "nitrogen": 0.1}, "what": "one cell of amorphous Zn₀.₇Ti₀.₃O₁.₁₁N₀.₁₂", "formula": "Ti17Zn40N8O62", "method": "Quenched from the melt with the learned potential PET-MAD, which also gave the vibrations, and relaxed with its cell in r²SCAN (our DFT code). The gap with vibrations is from one snapshot, so its difference from the gap at rest is noisy. A gap is at Γ. It passes over one filled level for every 20 anions, and up to as many empty ones that are spread over fewer than ten atoms. The optical permittivity is from r²SCAN in VASP.", "check_against_measurements": {"summary": "This method failed its check, against 20 barriers for holes by photoemission on MoS₂ and WS₂ of one or more layers. A change of insulator was 1.31 eV off (root mean square), where 0.5 was allowed and predicting no change gives 1.28. The values were 1.0 eV off, and the worst, one each of TiO₂ and ZnO, 2.5 eV. Three changes of channel on silica were 0.95 eV off, against 0.57. Six conduction edges by internal photoemission were from 0.4 eV too low to 1.4 eV too high. These figures are from before hydrogen was tethered to the anions in the melt. The channel's gap, which the barrier for electrons subtracts, is unchecked, as are the density, the permittivity and the bonds.", "properties": {}}, "caveats": ["By our own rule, a cell is partly crystallised if its cations' strongest Bragg peak is over half a perfect crystal's. Glassy ones have 0.15 to 0.4 of it, and some lie between.", "The hybrid's gaps of these glasses can miss those of real films by about 2 eV either way. Silica's is 9.9 eV against a measured 8.9 (Afanas'ev and Stesmans, 2000)."], "quench_ps": 15.9, "partly_crystallised": false, "density_g_cm3": 4.586, "optical_permittivity_zz": 4.459, "gap_ev": {"r2scan": 2.302, "hse06": 3.363, "dielectric_dependent_pbe0": 3.873, "dielectric_dependent_pbe0_with_vibrations": 3.696}, "cations": {"Ti": {"anions_around": 4.882, "median_bond_angstrom": 1.883}, "Zn": {"anions_around": 3.825, "median_bond_angstrom": 1.976}}, "largest_force_left_ev_angstrom": 0.015, "structure_from_learned_potential": {"lattice_angstrom": [[11.806, 0.0, 0.0], [0.0, 11.806, 0.0], [0.0, 0.0, 11.806]], "sites_fractional": [["O", 0.7076, 0.6047, 0.8126], ["Zn", 0.5866, 0.767, 0.474], ["O", 0.0892, 0.0714, 0.4673], ["Zn", 0.2134, 0.385, 0.9428], ["O", 0.3992, 0.2799, 0.6197], ["O", 0.6592, 0.8766, 0.7893], ["O", 0.2169, 0.5358, 0.3975], ["O", 0.4257, 0.9678, 0.8561], ["Ti", 0.0969, 0.6158, 0.3037], ["Zn", 0.4201, 0.5439, 0.4564], ["O", 0.4641, 0.6246, 0.2275], ["O", 0.6617, 0.1263, 0.9691], ["O", 0.7101, 0.2246, 0.7155], ["O", 0.8323, 0.3389, 0.1331], ["Zn", 0.3202, 0.5805, 0.1627], ["O", 0.0255, 0.6075, 0.4492], ["Zn", 0.7077, 0.9982, 0.6973], ["N", 0.0736, 0.3555, 0.0217], ["Ti", 0.1862, 0.9573, 0.5422], ["Zn", 0.6384, 0.5813, 0.9624], ["Ti", 0.7832, 0.5357, 0.4301], ["Zn", 0.4073, 0.0199, 0.2725], ["Zn", 0.762, 0.7554, 0.7753], ["Zn", 0.3509, 0.4168, 0.6964], ["Zn", 0.0015, 0.6509, 0.7765], ["Ti", 0.3384, 0.7805, 0.34], ["O", 0.8585, 0.0311, 0.7998], ["Ti", 0.119, 0.1536, 0.3304], ["Zn", 0.3984, 0.9887, 0.6891], ["Zn", 0.9613, 0.0121, 0.5596], ["O", 0.6777, 0.0097, 0.2054], ["O", 0.2853, 0.0776, 0.5826], ["O", 0.2313, 0.699, 0.2529], ["N", 0.8021, 0.0389, 0.5695], ["Ti", 0.5654, 0.2643, 0.675], ["O", 0.8648, 0.2833, 0.8935], ["O", 0.9839, 0.4941, 0.779], ["O", 0.8111, 0.589, 0.2765], ["O", 0.4243, 0.3884, 0.4154], ["Ti", 0.615, 0.6025, 0.2551], ["Zn", 0.5379, 0.085, 0.8722], ["O", 0.1007, 0.6761, 0.6279], ["N", 0.3266, 0.4513, 0.8512], ["O", 0.657, 0.5446, 0.1239], ["Zn", 0.8782, 0.191, 0.759], ["Zn", 0.4602, 0.3735, 0.9109], ["Zn", 0.1833, 0.7952, 0.7186], ["Zn", 0.59, 0.8928, 0.2648], ["O", 0.8397, 0.3972, 0.4012], ["Zn", 0.9373, 0.4157, 0.6474], ["O", 0.2203, 0.2554, 0.424], ["O", 0.6237, 0.6692, 0.5998], ["O", 0.6636, 0.748, 0.297], ["Zn", 0.7634, 0.9952, 0.4096], ["O", 0.1068, 0.0233, 0.2419], ["Zn", 0.2975, 0.9807, 0.9452], ["O", 0.6225, 0.2287, 0.5099], ["O", 0.305, 0.5411, 0.6015], ["Zn", 0.5532, 0.3067, 0.3652], ["Zn", 0.2857, 0.3885, 0.3359], ["O", 0.0213, 0.261, 0.2893], ["Zn", 0.8352, 0.0051, 0.1772], ["Ti", 0.7859, 0.1952, 0.533], ["Zn", 0.7837, 0.2739, 0.2774], ["O", 0.8719, 0.5539, 0.0085], ["O", 0.9149, 0.7729, 0.884], ["Zn", 0.6016, 0.138, 0.1377], ["O", 0.6147, 0.4085, 0.9524], ["Ti", 0.9111, 0.6997, 0.0209], ["O", 0.8207, 0.1604, 0.3858], ["O", 0.4315, 0.0945, 0.1285], ["N", 0.4283, 0.8622, 0.2351], ["O", 0.0751, 0.4166, 0.5471], ["O", 0.2536, 0.4387, 0.1834], ["O", 0.0582, 0.6825, 0.0695], ["Zn", 0.9308, 0.2365, 0.0476], ["O", 0.3166, 0.6745, 0.0249], ["N", 0.6236, 0.2726, 0.2282], ["O", 0.4291, 0.1219, 0.3988], ["Zn", 0.6535, 0.3774, 0.111], ["Ti", 0.1777, 0.7422, 0.9981], ["O", 0.3613, 0.3025, 0.0231], ["O", 0.6109, 0.9267, 0.4357], ["Ti", 0.9634, 0.7334, 0.5335], ["O", 0.8976, 0.7647, 0.6734], ["O", 0.151, 0.7109, 0.8499], ["N", 0.4265, 0.7082, 0.4569], ["O", 0.2165, 0.2221, 0.2117], ["Zn", 0.0042, 0.3946, 0.396], ["Zn", 0.0825, 0.0271, 0.0713], ["Ti", 0.311, 0.1838, 0.0918], ["O", 0.5102, 0.2391, 0.8193], ["Zn", 0.8104, 0.0549, 0.9531], ["O", 0.5399, 0.0661, 0.6628], ["Ti", 0.1567, 0.5452, 0.5427], ["Ti", 0.6701, 0.5481, 0.6731], ["Ti", 0.8371, 0.7511, 0.2823], ["O", 0.8016, 0.5111, 0.5928], ["O", 0.2142, 0.1086, 0.9968], ["O", 0.1783, 0.8936, 0.012], ["Zn", 0.9522, 0.9014, 0.7724], ["Ti", 0.3392, 0.2012, 0.5031], ["O", 0.0849, 0.9432, 0.6783], ["O", 0.409, 0.7205, 0.7721], ["Zn", 0.6973, 0.2798, 0.8912], ["N", 0.9265, 0.0713, 0.065], ["N", 0.034, 0.4855, 0.2445], ["Zn", 0.3505, 0.6075, 0.8644], ["Zn", 0.3906, 0.7161, 0.6156], ["O", 0.8306, 0.7067, 0.4522], ["Ti", 0.1143, 0.363, 0.1722], ["Zn", 0.0415, 0.8983, 0.3194], ["O", 0.9994, 0.7414, 0.2805], ["O", 0.5712, 0.4241, 0.6755], ["Zn", 0.4625, 0.7627, 0.1051], ["Zn", 0.5551, 0.0657, 0.498], ["O", 0.0286, 0.8629, 0.4844], ["O", 0.909, 0.258, 0.6122], ["Zn", 0.8859, 0.488, 0.1649], ["Zn", 0.5226, 0.8108, 0.8476], ["Zn", 0.952, 0.4277, 0.9211], ["O", 0.6335, 0.5199, 0.3924], ["O", 0.8638, 0.9108, 0.3131], ["O", 0.2974, 0.8691, 0.6342], ["O", 0.2482, 0.8909, 0.4124], ["O", 0.8271, 0.7735, 0.1252], ["O", 0.551, 0.7212, 0.9818]]}, "structure_after_r2scan": {"lattice_angstrom": [[11.697, -0.123, -0.015], [-0.123, 11.649, -0.06], [-0.015, -0.06, 12.046]], "sites_fractional": [["O", 0.7003, 0.6086, 0.809], ["Zn", 0.5844, 0.7608, 0.4611], ["O", 0.0774, 0.0734, 0.4589], ["Zn", 0.2216, 0.3927, 0.947], ["O", 0.3989, 0.2825, 0.6168], ["O", 0.6535, 0.8755, 0.782], ["O", 0.2196, 0.5249, 0.397], ["O", 0.4232, 0.9685, 0.8536], ["Ti", 0.1004, 0.6106, 0.3101], ["Zn", 0.4025, 0.5385, 0.4403], ["O", 0.4739, 0.6167, 0.2141], ["O", 0.6648, 0.1294, 0.9728], ["O", 0.6993, 0.2262, 0.7348], ["O", 0.8342, 0.3371, 0.1275], ["Zn", 0.3203, 0.5874, 0.1655], ["O", 0.0329, 0.6067, 0.4523], ["Zn", 0.704, 0.0016, 0.6958], ["N", 0.0766, 0.3619, 0.0201], ["Ti", 0.1765, 0.9604, 0.5584], ["Zn", 0.6455, 0.5756, 0.959], ["Ti", 0.7805, 0.5302, 0.4297], ["Zn", 0.4078, 0.0221, 0.2642], ["Zn", 0.7672, 0.7616, 0.7862], ["Zn", 0.3665, 0.4227, 0.7018], ["Zn", 0.0072, 0.6544, 0.773], ["Ti", 0.3353, 0.7888, 0.3456], ["O", 0.8514, 0.0308, 0.8011], ["Ti", 0.1154, 0.1509, 0.3305], ["Zn", 0.3896, 0.0014, 0.6887], ["Zn", 0.9572, 0.0431, 0.567], ["O", 0.6781, 0.9998, 0.1848], ["O", 0.2805, 0.086, 0.5755], ["O", 0.2346, 0.6978, 0.2608], ["N", 0.7935, 0.0486, 0.5692], ["Ti", 0.5555, 0.2491, 0.6848], ["O", 0.8752, 0.2811, 0.891], ["O", 0.9771, 0.4975, 0.7776], ["O", 0.8107, 0.583, 0.2819], ["O", 0.4181, 0.3778, 0.4103], ["Ti", 0.6225, 0.5981, 0.2511], ["Zn", 0.5359, 0.0845, 0.8901], ["O", 0.1113, 0.6674, 0.6306], ["N", 0.3363, 0.4584, 0.8542], ["O", 0.669, 0.5487, 0.1174], ["Zn", 0.8709, 0.1904, 0.7545], ["Zn", 0.462, 0.3662, 0.9101], ["Zn", 0.236, 0.7448, 0.7216], ["Zn", 0.5934, 0.8912, 0.2632], ["O", 0.8357, 0.3875, 0.4087], ["Zn", 0.9327, 0.418, 0.6472], ["O", 0.2151, 0.2533, 0.4219], ["O", 0.5996, 0.661, 0.5981], ["O", 0.6657, 0.7446, 0.3026], ["Zn", 0.7688, 0.9824, 0.422], ["O", 0.1172, 0.0206, 0.2407], ["Zn", 0.2981, 0.9906, 0.9457], ["O", 0.6244, 0.2339, 0.5101], ["O", 0.3118, 0.5355, 0.5988], ["Zn", 0.5577, 0.311, 0.364], ["Zn", 0.2869, 0.3714, 0.3184], ["O", 0.019, 0.2592, 0.283], ["Zn", 0.8405, 0.0055, 0.1842], ["Ti", 0.7826, 0.2025, 0.5155], ["Zn", 0.7865, 0.2695, 0.2681], ["O", 0.8724, 0.5571, 0.0036], ["O", 0.9007, 0.7907, 0.8937], ["Zn", 0.6051, 0.1363, 0.1377], ["O", 0.618, 0.4026, 0.9533], ["Ti", 0.9076, 0.7074, 0.0215], ["O", 0.8176, 0.1547, 0.3761], ["O", 0.4301, 0.093, 0.1196], ["N", 0.4291, 0.8608, 0.2338], ["O", 0.0692, 0.412, 0.5457], ["O", 0.2464, 0.4467, 0.1816], ["O", 0.055, 0.6934, 0.07], ["Zn", 0.9381, 0.2367, 0.0413], ["O", 0.3094, 0.678, 0.0291], ["N", 0.6225, 0.2742, 0.2269], ["O", 0.4274, 0.1219, 0.3934], ["Zn", 0.6532, 0.3774, 0.1104], ["Ti", 0.1748, 0.7488, 0.995], ["O", 0.3659, 0.314, 0.0331], ["O", 0.6088, 0.926, 0.4314], ["Ti", 0.9685, 0.7294, 0.5412], ["O", 0.9057, 0.7623, 0.6818], ["O", 0.1391, 0.7294, 0.8498], ["N", 0.4214, 0.7053, 0.4507], ["O", 0.2205, 0.2303, 0.2124], ["Zn", 0.0016, 0.388, 0.3936], ["Zn", 0.0844, 0.0261, 0.0752], ["Ti", 0.3117, 0.1897, 0.0925], ["O", 0.4862, 0.2244, 0.8188], ["Zn", 0.8141, 0.0517, 0.9548], ["O", 0.5331, 0.0731, 0.6513], ["Ti", 0.1597, 0.5374, 0.5413], ["Ti", 0.6621, 0.5449, 0.6736], ["Ti", 0.847, 0.7524, 0.2898], ["O", 0.7922, 0.5113, 0.5923], ["O", 0.2134, 0.1195, 0.9944], ["O", 0.1862, 0.9003, 0.021], ["Zn", 0.9577, 0.9082, 0.7723], ["Ti", 0.3409, 0.2085, 0.4959], ["O", 0.0679, 0.9823, 0.6736], ["O", 0.3965, 0.7158, 0.7645], ["Zn", 0.7092, 0.2812, 0.8964], ["N", 0.9283, 0.0707, 0.0681], ["N", 0.0272, 0.4857, 0.2458], ["Zn", 0.391, 0.6086, 0.8941], ["Zn", 0.425, 0.6826, 0.6119], ["O", 0.8349, 0.7026, 0.4562], ["Ti", 0.1092, 0.3662, 0.1696], ["Zn", 0.0753, 0.8927, 0.3343], ["O", 0.0074, 0.7418, 0.2877], ["O", 0.5633, 0.422, 0.6889], ["Zn", 0.4601, 0.762, 0.1033], ["Zn", 0.5527, 0.0673, 0.4901], ["O", 0.033, 0.8585, 0.4957], ["O", 0.8996, 0.2596, 0.6119], ["Zn", 0.8811, 0.4933, 0.1587], ["Zn", 0.5146, 0.8146, 0.8384], ["Zn", 0.958, 0.4316, 0.9192], ["O", 0.6303, 0.5128, 0.3874], ["O", 0.8633, 0.91, 0.3174], ["O", 0.2788, 0.8824, 0.6453], ["O", 0.2383, 0.891, 0.415], ["O", 0.8295, 0.7681, 0.1358], ["O", 0.5268, 0.7053, 0.9658]]}, "run_times": ["r²SCAN and HSE06 on the channel in our DFT code, 2 runs (3 to 12 atoms): 17 to 235 s each on 16 vCPUs (AMD EPYC, Intel Xeon).", "melt, quench and vibrations of the glass with PET-MAD, 6 runs (127 atoms): 1,674 to 3,552 s each on 4 vCPUs (AMD EPYC, Intel Xeon).", "r²SCAN relaxation of the glass in our DFT code, 6 runs (127 atoms): 300 to 844 s each on 16 vCPUs (AMD EPYC, Intel Xeon).", "levels of the glass in our DFT code, once with HSE06 and twice with dielectric-dependent PBE0, 6 runs (127 atoms): 489 to 1,199 s each on 16 vCPUs (AMD EPYC, Intel Xeon).", "melt and quench of the film with PET-MAD, 16 runs (184 atoms): 2,825 to 3,711 s each on 4 vCPUs (AMD EPYC).", "relaxation of the sheet on the film with PET-MAD and D3, 16 runs (220 atoms): 609 to 1,200 s each on 4 vCPUs (AMD EPYC).", "r²SCAN+rVV10 relaxation of the stack in our DFT code, 16 runs (220 atoms): 137 to 630 s each on 16 vCPUs (AMD EPYC, Intel Xeon)."]}